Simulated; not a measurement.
{"formula": "CaMg30SnO32", "space_group": "P4/mmm", "property": "Mössbauer parameters", "of": {"nucleus": "119Sn"}, "method": {"name": "r²SCAN", "program": "dft", "known_error": "In our tests its isomer shifts missed 27 measured ones by 0.12 mm/s on average, and its splittings were typically a quarter off, and too large for tin(II)."}, "notes": ["The parameters are for atoms at rest. Velocities are for the γ ray of 23.87 keV. The splitting has the sign of eQVzz, for the excited level's tabulated quadrupole moment Q of −132 mb (Stone, IAEA, INDC(NDS)-0833, 2021).", "The isomer shift is against CaSnO₃ or SnO₂, from the density at the nucleus by a straight line that is fitted to the measured shifts of 27 sites. How well it ranks similar crystals hasn't been tested.", "Spin–orbit coupling is left out, which can move the gradients at and beside Sn. In our tests it moved some heavy elements' by next to nothing, and Bi's in Bi₂Se₃ by over half.", "The remaining notes are on the crystal's structure and ground state.", "The gap in r²SCAN is typically 20 to 30% too narrow, by our tests."], "caution": "The crystal's structure or ground state is in some doubt; see the notes after the results.", "values": {"sites": {"Sn": {"isomer_shift_mm_per_s": 4.24, "quadrupole_splitting_mm_per_s": -0.1, "Vzz_1e21_V_per_m2": 1.19, "asymmetry": 0, "Vzz_axis": "along c (towards a neighbouring O)"}}}, "structure": {"cell": {"a": 8.539, "c": 8.537}, "sites": [["Ca", "1a", 0, 0, 0], ["Mg", "1b", 0, 0, 0.5], ["Mg", "1d", 0.5, 0.5, 0.5], ["Mg", "2e", 0, 0.5, 0.5], ["Mg", "2f", 0, 0.5, 0], ["Mg", "4j", 0.2488, 0.2488, 0], ["Mg", "4k", 0.2498, 0.2498, 0.5], ["Mg", "8s", 0.2527, 0, 0.2536], ["Mg", "8t", 0.2459, 0.5, 0.2548], ["Sn", "1c", 0.5, 0.5, 0], ["O", "2g", 0, 0, 0.2628], ["O", "2h", 0.5, 0.5, 0.2709], ["O", "4i", 0, 0.5, 0.2557], ["O", "4l", 0.26, 0, 0], ["O", "4m", 0.2511, 0, 0.5], ["O", "4n", 0.2309, 0.5, 0], ["O", "4o", 0.2471, 0.5, 0.5], ["O", "8r", 0.2502, 0.2502, 0.2499]], "relaxed_in": "r²SCAN", "starting_structure": "a calculated one from the Materials Project"}, "ground_state": {"method": "r²SCAN", "program": "dft", "energy_above_hull_meV_per_atom": 83, "magnetic_order": "none"}, "notes_on_the_results": {"notes": ["By Löwdin's projections, Sn's valence shell holds 1.80 s and 1.60 p electrons, of which the p orbital along the axis of Vzz holds 0.53 electrons, and the two across it 0.54 each on average. These counts move charge from anions to cations, so they compare only between sites with like neighbours, and to about 0.03 electron. In our tests an imbalance of under 0.2 electron followed the gradient poorly. In a few test crystals an s electron was worth about +3.6 mm/s of shift, and a p electron −0.4.", "The remaining notes are on the crystal's structure and ground state.", "Learned potentials relaxed some other structures of this formula and put them higher, and DFT didn't calculate them, so one may still be lower."]}, "run_times": {"this_property": ["r²SCAN single point with electric field gradients (64 atoms, 54 k-points): 30 s on 16 vCPUs (Intel Xeon).", "r²SCAN single point (64 atoms, 54 k-points): 58 s on 16 vCPUs (Intel Xeon).", "Together these used 23 vCPU-minutes."]}}